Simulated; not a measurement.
{"formula": "Cs2Pu(PO4)2", "space_group": "P-3m1", "property": "relaxed structure and formation energy", "method": {"name": "r²SCAN+U (U = 1 eV on Pu)", "program": "dft", "known_error": "On 18 oxides and halides of Np and Pu in our tests, each left out of the fit of its elements' energies, it missed measured formation enthalpies by 0.04 eV per atom on average, but, partly against estimated enthalpies, it put some halides 0.05 to 0.27 too low."}, "notes": ["A learned potential took the relaxation's first steps, and DFT finished it. No distortion of lower symmetry was looked for, except any that an order of spins or orbitals brings, so the crystal may be unstable against one.", "The values with spin–orbit coupling rest on a further run, with no atom moved and the spins started along c. All the others leave it out.", "The hull is built from a list of measured and predicted phases of these elements, in the same method. Most of those were relaxed by a learned potential and then loosely by DFT, which in a few left the potential's cell as it was.", "The energies of the metals with a U, and of O₂, F₂ and Cl₂, each have a shift that is fitted to measured formation enthalpies.", "The density takes Pu's mass number as 244.", "A label such as O1 counts that element's sites, in the structure's order.", "The formation energy is relative to bcc Cs, Pu's fitted energy, black P (measured enthalpies usually start from red P or else from white P, which lies higher) and O₂'s fitted energy.", "The moments on plutonium are the spins alone, without the orbital moment, which opposes the spin and is usually as large or larger. The real moments on plutonium, and their order, may be quite different, or they may vanish.", "Plutonium has no stable isotope, so this crystal is radioactive.", "Its gap is called direct or indirect in the zone of the magnetic cell, which is twice as large as the crystal's primitive cell and folds its bands.", "The formation energy isn't corrected for spin–orbit coupling.", "In our tests on NpO₂ and PuO₂, the gap in r²SCAN+U was 0.9 to 1.4 eV too narrow (against the measured gaps in McCleskey et al., J. Appl. Phys. 113, 013515, 2013).", "r²SCAN+U can choose the wrong magnetic order, or give one to a crystal that really has none."], "caution": "Some of these results are doubtful; see the notes after them.", "structure": {"cell": {"a": 5.713, "c": 9.353}, "sites": [["Cs", "2d", "1/3", "2/3", 0.3322], ["Pu", "1a", 0, 0, 0], ["P", "2d", "1/3", "2/3", 0.8088], ["O", "2d", "1/3", "2/3", 0.6475], ["O", "6i", 0.1863, 0.8137, 0.8661]], "relaxed_in": "r²SCAN+U (U = 1 eV on Pu)", "before_relaxation": {"source": "a guess, made by putting other elements into another crystal's structure, and relaxing or resizing it with learned potentials", "space_group": "P-3", "cell": {"a": 5.545, "c": 9.758}, "sites": [["Cs", "2d", "1/3", "2/3", 0.3448], ["Pu", "1a", 0, 0, 0], ["P", "2d", "1/3", "2/3", 0.8118], ["O", "2d", "1/3", "2/3", 0.657], ["O", "6g", 0.1332, 0.3705, 0.8667]]}}, "values": {"formation_energy_eV_per_atom": -2.812, "energy_above_hull_meV_per_atom": 0, "band_gap_eV": 2.04, "gap_is_direct": true, "least_direct_gap_eV": 2.04, "density_g_per_cm3": 4.4, "volume_Å3_per_atom": 20.33, "magnetic_order": "antiferromagnetic", "kind_of_order_is_decided_in_this_method": true, "net_moment_μB_per_formula_unit": 0.0, "band_gap_with_spin_orbit_eV": 2.03, "dimensions_of_bonding": 3, "is_polar": false, "nearest_neighbours_Å": {"P–O": 1.51, "Pu–O": 2.23, "Cs–O": 2.95}, "neighbours": {"Cs": "10 O (1 at 2.95, 3 at 3.30 and 6 at 3.41 Å)", "Pu": "6 O at 2.23 Å [PuO₆ octahedron]", "P": "4 O (1 at 1.51 and 3 at 1.55 Å)", "O1": "1 P at 1.51 Å and 4 Cs (1 at 2.95 and 3 at 3.30 Å)", "O2": "1 P at 1.55 Å, 1 Pu at 2.23 Å and 2 Cs at 3.41 Å"}, "shortest_distances_of_other_pairs_Å": {"Cs–P": 3.55}, "lowest_mixture_of_other_formulas": [{"formula": "CsPO3", "space_group": "P2_1/c", "share_of_atoms": 0.769, "formation_energy_eV_per_atom": -2.541, "structure_is_from": "the Materials Project"}, {"formula": "PuO2", "space_group": "Fm-3m", "share_of_atoms": 0.231, "formation_energy_eV_per_atom": -3.613, "structure_is_from": "the Materials Project"}], "energy_above_that_mixture_meV_per_atom": -24}, "notes_on_the_results": {"notes": ["The crystal's relaxation began in space group P-3 with 13 atoms in the primitive cell, and ended within 0.03 Å of the higher symmetry of space group P-3m1.", "Through its 6 O, Pu shares corners with 6 P. Through its 4 O, P shares corners with 3 Pu. That count leaves out Cs.", "Another structure of this formula, one built by analogy with a form of Cs₂ZrP₂O₈, in space group P-3, lies 1 meV per atom above the crystal, which counts as a tie, and has nearly the same volume.", "In its magnetic order, a distortion shifts atoms by up to 0.02 Å, which is averaged out in the structure that is given.", "Occupations of the f shells' natural orbitals, out of 1 for each spin, with U = 1 eV on Pu: Pu, majority 0.99 × 4, 0.16, 0.11 × 2 and minority 0.11, 0.08 × 2, 0.05 × 2, 0.04, 0.00. These 5f orbitals are found without spin–orbit coupling, which would mix them, so the real states are combinations of them.", "The electrons with a U may settle in several states, and this is the lowest that a search found in this cell."]}, "run_times": {"relaxation_and_ground_state": ["The learned potential PET-OMat, first guess at the structure, which DFT may not use (13 atoms): 9 s on 4 vCPUs (AMD EPYC).", "r²SCAN+U single point, 5 runs (spin-polarised): from 21 s to 63 s (both of those: 13 atoms, 48 k-points) on 4 vCPUs, summing to 3.0 min.", "r²SCAN+U single point, 4 runs (26 atoms, 12 k-points, spin-polarised, light settings): 21 to 57 s each on 16 vCPUs, summing to 2.3 min.", "r²SCAN+U search for the lowest filling of the orbitals, 2 runs (spin-polarised, light settings): 53 s (13 atoms, 12 k-points) and 2.6 min (26 atoms, 6 k-points) on 4 vCPUs (Intel Xeon).", "r²SCAN+U relaxation, 6 runs (spin-polarised): from 60 s (13 atoms, 48 k-points, 6 steps) to 12 min (26 atoms, 96 k-points, 2 steps) on 16 vCPUs, summing to 27 min.", "r²SCAN+U single point with band energies, 3 runs (26 atoms, spin-polarised): from 32 s (12 k-points, bands at 15 k-points) to 3.5 min (96 k-points, bands at 46 k-points) on 16 vCPUs, summing to 5.5 min.", "r²SCAN+U+SOC single point with band energies (26 atoms, 12 k-points, bands at 15 k-points): 2.6 min on 16 vCPUs (AMD EPYC).", "Together these used 10 vCPU-hours."]}}